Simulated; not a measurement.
{"formula": "SrCuNiF6", "space_group": "C2", "property": "magnetic ordering temperature, exchange couplings and magnons", "method": {"name": "r²SCAN+U (U = 3 eV on Cu and 2.4 eV on Ni) fit to collinear orders' energies, with a classical Monte Carlo", "program": "The DFT code and UppASD 6.0.2", "known_error": "On oxides and fluorides with a U it was mostly too low, and came within a quarter of the measured ordering temperature for 7 of 9 in our first test but only 1 of 11 in a second, where it gave 0.1 to 2 times the measured one, and it was far too high for a ferromagnetic iodide."}, "notes": ["These values belong to the calculated collinear order, which may well not be the real one, and another order would have others.", "The couplings are from the energies of collinear orders, with the relaxed crystal held. 16 runs were made, in cells of up to 18 atoms. The k-meshes have 36 to 72 points.", "The Curie–Weiss temperature is much rougher than an ordering temperature, and can have the wrong sign where couplings compete.", "With a U the couplings and magnons may still be too strong. Classical spins order too low, which can hide that in the temperature.", "The remaining notes are on the crystal's structure and ground state.", "In our tests on five chlorides and bromides, the gap in r²SCAN with a U was up to 1.5 eV too narrow. We have tested no fluoride, whose gap may be several eV too narrow.", "r²SCAN+U can choose the wrong magnetic order, or give one to a crystal that really has none.", "Where Cu is beyond divalent, the gap and the moments can be false: r²SCAN with a U gave both to LaCuO₃, whose films are paramagnetic metals (Wang et al., arXiv:2504.07369, 2025)."], "caution": "Some of these results are doubtful; see the notes after them.", "structure": {"cell": {"a": 5.392, "b": 8.896, "c": 5.248, "beta": 91.97}, "sites": [["Sr", "2a", 0, 0, 0], ["Cu", "2b", 0, 0.3277, 0.5], ["Ni", "2b", 0, 0.6639, 0.5], ["F", "4c", 0.1345, 0.4893, 0.7104], ["F", "4c", 0.1678, 0.8085, 0.7325], ["F", "4c", 0.1814, 0.1756, 0.6954]], "relaxed_in": "r²SCAN+U (U = 3 eV on Cu and 2.4 eV on Ni)", "starting_structure": "a calculated one from the Alexandria database"}, "values": {"curie_temperature_K": null}, "ground_state": {"method": "r²SCAN+U", "program": "dft", "energy_above_hull_meV_per_atom": 34, "magnetic_order": "ferromagnetic", "kind_of_order_is_decided_in_this_method": false}, "notes_on_the_results": {"notes": ["Without a U, this fit gave KCuF₃ five times its measured temperature, so with spins on Cu none of the figures below is given as a value.", "They are fitted to E = −Σ J e·e over pairs of unit vectors, so a positive J favours parallel spins. There are 7 couplings, out to 5.4 Å, which take in those of longer bonds. Of the couplings, 5 are too small to tell from none, and taken as none. The fit misses the energies by 0.02 meV per spin, where those energies span 0.97 meV per spin. The spins are Cu 1.0 and Ni 2.0 μB, by the orders' net moments. One of the orders lies 0.25 meV per spin below the calculated order.", "The chief couplings in meV, each with the first atom's number of such neighbours: Cu–Ni −0.24 (1 at 2.99 Å), +0.35 (2 at 3.06 Å).", "All of one atom's couplings add up to: Cu +0.45, Ni +0.45 meV.", "Cooled in UppASD, the model ends in a spiral or canted state, 0.24 meV per spin below this order. That gain is 52.0% of the cooled state's energy. In that state the Cu–Ni pairs at 2.99 Å that are parallel in this order have a mean cosine of −1.00.", "In a classical Monte Carlo (UppASD) the cooled state orders at 1.3 K, against 3.6 K in mean field. That state isn't the collinear order that was calculated. In one direction its order has next to no stiffness, since its layers or chains are hardly coupled or since couplings cancel, and a lone layer or chain of such spins never quite orders. So the Monte Carlo's figure is only an estimate: the temperature at which the order spreads across the finite sample that was simulated, or across one of its layers. Whether and where the real crystal orders would depend on its anisotropy and on quantum fluctuations, which are left out. The Curie–Weiss temperature is +1.4 K.", "With the same couplings, quantum spins that all had one S would have mean-field and Curie–Weiss temperatures (S + 1)/S times as large as these classical ones. But the model's moments differ in size, and if the real spins do too, no such factor holds.", "The remaining notes are on the crystal's structure and ground state.", "The magnetic order is undecided, since the lowest states are too close to rank with confidence.", "The gap depends on the order: in r²SCAN+U and on the same k-points, another state, with opposed spins and no net moment, has a gap that is 0.08 eV wider."]}, "run_times": {"this_property": ["r²SCAN+U single point, 12 runs (spin-polarised): from 16 s (9 atoms, 72 k-points) to 38 s (18 atoms, 36 k-points) on 4 vCPUs (AMD EPYC), summing to 5.8 min.", "r²SCAN+U single point, 4 runs (18 atoms, spin-polarised): from 13 s (45 k-points) to 23 s (50 k-points) on 16 vCPUs (AMD EPYC), summing to 76 s.", "UppASD, classical Heisenberg Monte Carlo temperature scan with the model's ground state (2 spins and 3 couplings per cell, supercells of some thousands of spins): 71 s on 16 vCPUs (Intel Xeon).", "Together these used 63 vCPU-minutes."]}}